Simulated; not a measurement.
{"formula": "Nd3Ga3Ge2O10S3", "space_group": "P-62c", "property": "relaxed structure and ground state", "method": {"name": "PBEsol", "program": "our DFT code", "in_general": "The crystal is relaxed with density functional theory in our DFT code, a plane-wave PAW code, using PBEsol, a GGA functional, with spin. DFT starts from a learned potential's guess (PET-MAD or PET-OMat) where that lies near the starting structure, and from the starting structure too where the guess goes far. A few collinear magnetic orders are tried wherever a moment survives, and the relaxation keeps the starting symmetry unless such an order lowers it. All this is at 0 K, for perfectly ordered crystals, without zero-point energy, spin–orbit coupling, a Hubbard U or long-range dispersion forces.", "caveats": ["Holding 4f in the core can leave false steps in formation energy against La and Lu, which keep it in the valence. We haven't measured them in PBEsol. A frozen 4f shell overstates the lanthanides' contraction. In our r²SCAN tests against measured cells, insulators' volumes were typically 2% too large with Pr or Nd and 1 to 2% too small with Dy to Tm, against 0.5% too large with Y, La or Lu.", "The starting structure is from Yan et al., Dalton Transactions, 2025, doi:10.1039/d5dt01100k, with one misprinted coordinate corrected.", "Our PAW files hold the 4f electrons of Nd in the core, as those of a trivalent ion, so its 4f moments and levels are left out unless a method treats that shell by name."]}, "notes": ["Nd is calculated as trivalent, with its 4f electrons held in the core, so their moment and levels are left out. Its PAW file is pslibrary's, regenerated by Quantum ESPRESSO 7.5's atomic code with an added f projector that was set by agreement with VASP.", "Holding 4f in the core can leave false steps in formation energy against La and Lu, which keep it in the valence. We haven't measured them in PBEsol. A frozen 4f shell overstates the lanthanides' contraction. In our r²SCAN tests against measured cells, insulators' volumes were typically 2% too large with Pr or Nd and 1 to 2% too small with Dy to Tm, against 0.5% too large with Y, La or Lu."], "structure": {"cell": {"a": 10.019, "c": 7.319}, "sites": [["Nd", "6h", 0.0334, 0.3866, 0.25], ["Ga", "6g", 0.8084, 0, 0], ["Ge", "4f", "1/3", "2/3", 0.0038], ["O", "2c", "1/3", "2/3", 0.25], ["O", "6g", 0.1795, 0, 0], ["O", "12i", 0.1577, 0.5016, 0.5387], ["S", "6h", 0.0229, 0.69, 0.25]], "relaxed_in": "PBEsol", "starting_structure": "a measured one, from a paper's table", "before_relaxation": {"space_group": "P-62c", "cell": {"a": 10.068, "c": 7.38}, "sites": [["Nd", "6h", 0.0252, 0.3821, 0.25], ["Ga", "6g", 0.8088, 0, 0], ["Ge", "4f", "1/3", "2/3", 0.0101], ["O", "2c", "1/3", "2/3", 0.25], ["O", "6g", 0.1778, 0, 0], ["O", "12i", 0.1594, 0.5029, 0.5357], ["S", "6h", 0.0183, 0.6896, 0.25]]}}, "values": {"volume_Å3_per_atom": 15.15, "density_g_per_cm3": 5.45, "formation_energy_eV_per_atom": -2.169, "band_gap_eV": 3.09, "magnetic_order_without_4f_moments": "none"}, "notes_on_the_results": {"notes": ["Relaxed Nd₃Ga₃Ge₂O₁₀S₃: space group P-62c, 42 atoms in the primitive cell, 15.15 Å³ per atom, 5.45 g/cm³", "Neighbours: Nd has 7 O at 2.33 to 2.91 Å and 2 S at 3.08 and 3.09 Å [1 more S at 3.91 Å]. Ga has 2 O at 1.86 Å (114° apart) and 2 S at 2.25 Å [GaO₂S₂ tetrahedron, angles 104 to 114°]. Ge has 4 O (3 at 1.74 and 1 at 1.80 Å) [GeO₄, with angles of 100 and 117°]. O1 has 2 Ge at 1.80 Å (180° apart) and 3 Nd at 2.91 Å. O2 has 2 Ga at 1.86 Å (126° apart) and 2 Nd at 2.66 Å. O3 has 1 Ge at 1.74 Å and 2 Nd at 2.33 and 2.43 Å. S has 2 Ga at 2.25 Å (109° apart) and 2 Nd at 3.08 and 3.09 Å. The shortest Ga–Ga distance is 3.33 Å, Nd–Ge 3.42 Å, Nd–Ga 3.57 Å, Ge–Ge 3.60 Å and Nd–Nd 3.71 Å.", "Formation energy: −2.169 eV per atom, from double hcp Nd (space group P6_3/mmc), α-Ga (space group Cmce), Ge (space group Fd-3m), O₂ molecules and orthorhombic S₈ (space group Fddd).", "Magnetism: no moments survive from a start with parallel spins. Nd's 4f moment is left out, since its 4f electrons are held in the core.", "Band gap (PBEsol): 3.09 eV. Whether it is direct is left open, since the calculated cell is nearly 2 copies of a smaller one, whose bands it folds together."]}, "run_times": {"this_calculation": ["The learned potential PET-OMat, first guess at the structure, which DFT may not use (42 atoms): 10 s on 4 vCPUs (Intel Xeon).", "Our DFT code, PBEsol single point, 2 runs (42 atoms): 44 s (80 k-points) and 3.1 min (36 k-points, spin-polarised) on 4 vCPUs (AMD EPYC).", "Our DFT code, PBEsol relaxation (42 atoms, 36 k-points, 7 steps): 92 s on 16 vCPUs (AMD EPYC).", "Our DFT code, PBEsol single point with band energies, 2 runs (42 atoms, 36 k-points): 21 s (bands at 12 k-points) and 95 s (bands at 24 k-points) on 16 vCPUs.", "Together these used 72 vCPU-minutes."]}}